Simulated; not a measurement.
{"material": "amorphous Ta₀.₆P₀.₄O₂.₅ on Si", "family": "amorphous insulators on silicon, germanium and other cubic channels", "design": {"channel": "Si", "host": "Ta", "guest": "P", "share": 0.4, "nitrogen": 0}, "what": "one periodic stack of amorphous Ta₀.₆P₀.₄O₂.₅ and Si(001), with two interfaces", "formula": "Ta19O96P13Si88", "method": "A stack is periodic, with two abrupt interfaces on Si(001), and has no native oxide, interlayer, hydrogen or fixed charge. The insulator has just enough extra anions to take the electrons of the faces' cut bonds. The insulator was melted and quenched between the faces by the learned potential PET-MAD, with every mass set to 25 u, under restraints that keep the channel whole, its back bonds free of anions, the anions apart and the film unpolarised. Then r²SCAN relaxed it for up to about eight steps at one k-point, with the channel's inner planes held, and lined up the two sides by the potentials at their atoms. The insulator's edges are medians over 6 cells of the glass alone, which PET-MAD quenched and r²SCAN relaxed. They are from PBE0 with 1/ε∞ of exact exchange, in one snapshot of PET-MAD's zero-point and 300 K vibrations. The channel's edges are HSE06's at r²SCAN's lattice, with the valence edge raised as spin–orbit coupling raises r²SCAN's. The code is our DFT code, but for the channel's lattice and spin–orbit shift and the glass's ε∞, which are VASP's.", "check_against_measurements": {"summary": "This method failed its check, against internal photoemission from one group on 12 channels and photoemission from seven groups on silicon. Between channels, a change in the insulator's conduction edge over the channel's valence edge was 0.68 eV off (root mean square), where 0.5 was allowed and predicting no change gives 0.70. A change of insulator was 0.69 eV off for electrons, against 0.64, and 0.87 for holes, against 0.92. Without silica, both were about twice as far off as predicting no change. Against internal photoemission, the conduction edges of insulators other than silica lay 0.5 eV too low on silicon, on average, and 0.5 eV too high on germanium. Barriers for holes were 0.7 eV too high on average, and Al₂O₃'s and HfO₂'s on silicon 0.9 to 2.3 eV too high. Nine of the alloy channels weren't compared, SiGe among them. The channel's gap, which the barrier for electrons subtracts, is unchecked, as are the density, the permittivity and the bonds.", "properties": {}}, "caveats": ["The potential feels no long-range field, and it sets where the ions near the interface end up, and so the interface's dipole. Melting eight pairs again in r²SCAN moved their mean barriers by up to 0.7 eV, and the standard errors leave that out.", "A stack has a gap if r²SCAN gives it over 0.3 eV at its one k-point. The others are averaged in, and the mean is unsound if they are the majority.", "By our own rule, a cell is partly crystallised if its cations' strongest Bragg peak is over half a perfect crystal's. Glassy ones have 0.15 to 0.4 of it, and some lie between.", "The hybrid's gaps of these glasses can miss those of real films by about 2 eV either way. Silica's is 9.9 eV against a measured 8.9 (Afanas'ev and Stesmans, 2000)."], "against_photoemission": "This very pair wasn't compared. In the check's Ta₂O₅ on Si, the barrier for holes is 0.53 eV above one group's measured value. This design may miss by another amount.", "this_stack": {"electron_barrier_ev": 2.086, "hole_barrier_ev": 3.103, "r2scan_gap_at_one_k_point_ev": 0.165}, "mean_of_all_stacks": {"electron_barrier_ev": 1.195, "hole_barrier_ev": 3.993, "percent_with_a_gap": 60.0}, "partly_crystallised": false, "strongest_bragg_peak_of_the_cations": 0.276, "mean_atom_of_the_channel_faces": {"bonds_to_insulator_anions": 2.062, "bonds_to_insulator_cations": 0.0, "bonds_along_the_face": 0.0, "share_with_under_four_bonds": 0.0}, "largest_force_left_ev_angstrom": 0.361, "quench_ps": 13.8, "structure_from_learned_potential": {"lattice_angstrom": [[10.88, 0.0, 0.0], [0.0, 10.88, 0.0], [0.0, 0.0, 36.935]], "sites_fractional": [["Si", 0.0012, 0.995, 0.3793], ["Si", 0.2831, 0.2906, 0.3633], ["Si", 0.9931, 0.5221, 0.3691], ["Si", 0.2172, 0.7104, 0.3701], ["Si", 0.5201, 0.0235, 0.3643], ["Si", 0.7259, 0.2202, 0.3654], ["Si", 0.4872, 0.5119, 0.371], ["Si", 0.7131, 0.7153, 0.3642], ["Si", 0.114, 0.379, 0.333], ["Si", 0.3747, 0.1308, 0.3297], ["Si", 0.1276, 0.8781, 0.3379], ["Si", 0.3652, 0.6226, 0.3301], ["Si", 0.6208, 0.3785, 0.3337], ["Si", 0.8771, 0.1104, 0.3341], ["Si", 0.6226, 0.8744, 0.3301], ["Si", 0.8681, 0.6274, 0.3286], ["Si", 0.9968, 0.2449, 0.2965], ["Si", 0.2476, 0.9982, 0.2965], ["Si", 0.0023, 0.7569, 0.2964], ["Si", 0.2431, 0.4965, 0.2941], ["Si", 0.5036, 0.2534, 0.2942], ["Si", 0.752, 0.996, 0.2944], ["Si", 0.494, 0.7492, 0.2946], ["Si", 0.7468, 0.4951, 0.2944], ["Si", 0.125, 0.125, 0.2577], ["Si", 0.375, 0.375, 0.2577], ["Si", 0.125, 0.625, 0.2577], ["Si", 0.375, 0.875, 0.2577], ["Si", 0.625, 0.125, 0.2577], ["Si", 0.875, 0.375, 0.2577], ["Si", 0.625, 0.625, 0.2577], ["Si", 0.875, 0.875, 0.2577], ["Si", 0.0, 0.0, 0.2209], ["Si", 0.25, 0.25, 0.2209], ["Si", 0.0, 0.5, 0.2209], ["Si", 0.25, 0.75, 0.2209], ["Si", 0.5, 0.0, 0.2209], ["Si", 0.75, 0.25, 0.2209], ["Si", 0.5, 0.5, 0.2209], ["Si", 0.75, 0.75, 0.2209], ["Si", 0.125, 0.375, 0.1841], ["Si", 0.375, 0.125, 0.1841], ["Si", 0.125, 0.875, 0.1841], ["Si", 0.375, 0.625, 0.1841], ["Si", 0.625, 0.375, 0.1841], ["Si", 0.875, 0.125, 0.1841], ["Si", 0.625, 0.875, 0.1841], ["Si", 0.875, 0.625, 0.1841], ["Si", 0.0, 0.25, 0.1473], ["Si", 0.25, 0.0, 0.1473], ["Si", 0.0, 0.75, 0.1473], ["Si", 0.25, 0.5, 0.1473], ["Si", 0.5, 0.25, 0.1473], ["Si", 0.75, 0.0, 0.1473], ["Si", 0.5, 0.75, 0.1473], ["Si", 0.75, 0.5, 0.1473], ["Si", 0.125, 0.125, 0.1105], ["Si", 0.375, 0.375, 0.1105], ["Si", 0.125, 0.625, 0.1105], ["Si", 0.375, 0.875, 0.1105], ["Si", 0.625, 0.125, 0.1105], ["Si", 0.875, 0.375, 0.1105], ["Si", 0.625, 0.625, 0.1105], ["Si", 0.875, 0.875, 0.1105], ["Si", 0.0013, 0.999, 0.0746], ["Si", 0.2457, 0.2547, 0.0734], ["Si", 0.9995, 0.4982, 0.0733], ["Si", 0.2518, 0.7495, 0.0737], ["Si", 0.4984, 0.0015, 0.0723], ["Si", 0.7486, 0.251, 0.073], ["Si", 0.5008, 0.4981, 0.075], ["Si", 0.7431, 0.7567, 0.0745], ["Si", 0.1187, 0.3744, 0.0343], ["Si", 0.3731, 0.1317, 0.0371], ["Si", 0.1274, 0.8753, 0.0379], ["Si", 0.3768, 0.6208, 0.0388], ["Si", 0.6214, 0.376, 0.0368], ["Si", 0.8751, 0.1225, 0.0383], ["Si", 0.6182, 0.8744, 0.0344], ["Si", 0.8703, 0.6286, 0.041], ["Si", 0.013, 0.2212, 0.999], ["Si", 0.2286, 0.0247, 0.0023], ["Si", 0.9806, 0.7645, 0.0044], ["Si", 0.2687, 0.4845, 0.001], ["Si", 0.4749, 0.2757, 0.9992], ["Si", 0.7763, 0.9758, 0.002], ["Si", 0.5126, 0.7215, 0.999], ["Si", 0.7287, 0.5274, 0.0041], ["O", 0.3522, 0.0246, 0.8982], ["Ta", 0.8615, 0.3575, 0.4383], ["O", 0.837, 0.7754, 0.7604], ["O", 0.1439, 0.3914, 0.7504], ["O", 0.505, 0.6228, 0.4835], ["O", 0.121, 0.1213, 0.9898], ["O", 0.6206, 0.9453, 0.865], ["P", 0.0932, 0.4701, 0.6433], ["O", 0.6926, 0.1528, 0.9031], ["O", 0.2199, 0.5551, 0.966], ["Ta", 0.8515, 0.2975, 0.8335], ["O", 0.531, 0.2302, 0.9605], ["Ta", 0.1247, 0.6378, 0.9283], ["O", 0.8588, 0.7897, 0.4619], ["O", 0.1961, 0.1799, 0.4636], ["O", 0.9916, 0.2674, 0.7039], ["O", 0.2998, 0.9714, 0.968], ["O", 0.9458, 0.2561, 0.9607], ["Ta", 0.0675, 0.4587, 0.5572], ["P", 0.8159, 0.8566, 0.4276], ["Ta", 0.4972, 0.8609, 0.8431], ["O", 0.5692, 0.2198, 0.4865], ["O", 0.9132, 0.4848, 0.4053], ["Ta", 0.3303, 0.4428, 0.8702], ["O", 0.4611, 0.5596, 0.4131], ["Ta", 0.6916, 0.9867, 0.9135], ["O", 0.1004, 0.6201, 0.3789], ["O", 0.2349, 0.556, 0.8932], ["O", 0.4813, 0.5087, 0.8459], ["O", 0.9969, 0.6802, 0.8919], ["O", 0.0815, 0.1592, 0.7924], ["O", 0.614, 0.1303, 0.3777], ["P", 0.8754, 0.3244, 0.5111], ["O", 0.7112, 0.6379, 0.5121], ["O", 0.7779, 0.2425, 0.6722], ["O", 0.7842, 0.3128, 0.5395], ["P", 0.282, 0.4141, 0.6208], ["O", 0.1702, 0.0713, 0.8542], ["Ta", 0.3418, 0.1318, 0.8568], ["O", 0.4393, 0.3704, 0.4626], ["O", 0.494, 0.2139, 0.8692], ["O", 0.1817, 0.5281, 0.5241], ["O", 0.4016, 0.9899, 0.8254], ["O", 0.4195, 0.7912, 0.8819], ["O", 0.7508, 0.0237, 0.9619], ["O", 0.9483, 0.9611, 0.7829], ["O", 0.5963, 0.4378, 0.5093], ["O", 0.8782, 0.8688, 0.9963], ["O", 0.0273, 0.7086, 0.967], ["Ta", 0.6349, 0.5712, 0.8313], ["P", 0.8592, 0.6454, 0.7798], ["O", 0.3854, 0.389, 0.3746], ["O", 0.2669, 0.2833, 0.8775], ["O", 0.7362, 0.9636, 0.431], ["O", 0.0556, 0.0923, 0.4105], ["O", 0.6137, 0.6077, 0.3674], ["P", 0.8455, 0.2498, 0.7058], ["O", 0.2661, 0.7167, 0.4916], ["O", 0.0062, 0.4703, 0.6116], ["O", 0.0441, 0.6473, 0.4831], ["O", 0.4715, 0.9517, 0.3996], ["O", 0.2196, 0.7841, 0.9237], ["O", 0.5236, 0.6033, 0.5527], ["O", 0.2535, 0.9569, 0.4216], ["O", 0.7621, 0.1909, 0.797], ["P", 0.3821, 0.9437, 0.433], ["O", 0.3457, 0.1973, 0.5251], ["O", 0.2262, 0.4442, 0.8259], ["Ta", 0.8811, 0.3839, 0.9312], ["O", 0.3076, 0.2228, 0.8084], ["O", 0.5461, 0.9335, 0.933], ["O", 0.7313, 0.6504, 0.8643], ["O", 0.9073, 0.1291, 0.8489], ["P", 0.7043, 0.1343, 0.7619], ["O", 0.8267, 0.1432, 0.7341], ["O", 0.8104, 0.4683, 0.9727], ["O", 0.9261, 0.6596, 0.8152], ["O", 0.2365, 0.2308, 0.402], ["O", 0.5513, 0.7247, 0.8151], ["O", 0.4222, 0.0448, 0.4602], ["O", 0.0397, 0.3061, 0.4306], ["O", 0.8784, 0.446, 0.4862], ["O", 0.6247, 0.6247, 0.9894], ["O", 0.759, 0.7464, 0.4053], ["P", 0.5756, 0.3546, 0.4756], ["O", 0.876, 0.2321, 0.4787], ["O", 0.9832, 0.3644, 0.8095], ["O", 0.718, 0.4106, 0.8331], ["O", 0.0119, 0.4865, 0.93], ["O", 0.8292, 0.3741, 0.7298], ["O", 0.2354, 0.5341, 0.458], ["Ta", 0.0309, 0.04, 0.8279], ["O", 0.369, 0.3779, 0.9905], ["Ta", 0.881, 0.6911, 0.5067], ["Ta", 0.1679, 0.3132, 0.7973], ["O", 0.2292, 0.4012, 0.5828], ["O", 0.0349, 0.508, 0.6795], ["O", 0.435, 0.7588, 0.9641], ["O", 0.9005, 0.8109, 0.5359], ["O", 0.0111, 0.8771, 0.8481], ["O", 0.169, 0.3466, 0.6462], ["O", 0.7219, 0.9777, 0.7674], ["O", 0.7862, 0.8573, 0.8216], ["Ta", 0.3775, 0.6549, 0.448], ["O", 0.2808, 0.7209, 0.4087], ["O", 0.4311, 0.8248, 0.4508], ["O", 0.7015, 0.3923, 0.9163], ["O", 0.4457, 0.4092, 0.91], ["O", 0.8981, 0.3351, 0.8815], ["O", 0.9394, 0.5749, 0.7521], ["Ta", 0.9989, 0.4302, 0.7258], ["O", 0.4055, 0.3909, 0.6326], ["O", 0.6769, 0.3844, 0.4479], ["O", 0.9515, 0.5691, 0.5461], ["O", 0.8032, 0.2534, 0.4018], ["O", 0.0114, 0.3252, 0.5297], ["O", 0.8194, 0.8703, 0.8998], ["P", 0.1766, 0.6102, 0.489], ["Ta", 0.889, 0.7674, 0.8638], ["Ta", 0.3784, 0.2013, 0.48], ["O", 0.7328, 0.5869, 0.7841], ["P", 0.5796, 0.5842, 0.5176], ["O", 0.9364, 0.8874, 0.4037], ["Ta", 0.5685, 0.2871, 0.9124], ["P", 0.1296, 0.1992, 0.4278], ["O", 0.2131, 0.5474, 0.6347], ["Ta", 0.3689, 0.8795, 0.9284], ["P", 0.825, 0.898, 0.7844]]}, "structure_after_r2scan": {"lattice_angstrom": [[10.88, 0.0, 0.0], [0.0, 10.88, 0.0], [0.0, 0.0, 36.935]], "sites_fractional": [["Si", 0.0086, 0.9924, 0.3786], ["Si", 0.2871, 0.2885, 0.3618], ["Si", 0.999, 0.5236, 0.3696], ["Si", 0.2245, 0.7099, 0.3697], ["Si", 0.5225, 0.0348, 0.3675], ["Si", 0.739, 0.2277, 0.3646], ["Si", 0.4902, 0.5099, 0.371], ["Si", 0.7133, 0.7162, 0.3646], ["Si", 0.116, 0.3791, 0.3331], ["Si", 0.3798, 0.1303, 0.3288], ["Si", 0.1335, 0.878, 0.3366], ["Si", 0.3686, 0.6222, 0.3289], ["Si", 0.6279, 0.3797, 0.3319], ["Si", 0.8852, 0.1106, 0.3337], ["Si", 0.6179, 0.877, 0.3328], ["Si", 0.8713, 0.6299, 0.3296], ["Si", 0.9996, 0.2461, 0.2962], ["Si", 0.2508, 0.9998, 0.2958], ["Si", 0.0041, 0.7574, 0.2965], ["Si", 0.2438, 0.4966, 0.2943], ["Si", 0.5061, 0.2553, 0.2941], ["Si", 0.7509, 0.996, 0.2959], ["Si", 0.4964, 0.7514, 0.295], ["Si", 0.7506, 0.5, 0.2943], ["Si", 0.125, 0.125, 0.2577], ["Si", 0.375, 0.375, 0.2577], ["Si", 0.125, 0.625, 0.2577], ["Si", 0.375, 0.875, 0.2577], ["Si", 0.625, 0.125, 0.2577], ["Si", 0.875, 0.375, 0.2577], ["Si", 0.625, 0.625, 0.2577], ["Si", 0.875, 0.875, 0.2577], ["Si", 0.0, 0.0, 0.2209], ["Si", 0.25, 0.25, 0.2209], ["Si", 0.0, 0.5, 0.2209], ["Si", 0.25, 0.75, 0.2209], ["Si", 0.5, 0.0, 0.2209], ["Si", 0.75, 0.25, 0.2209], ["Si", 0.5, 0.5, 0.2209], ["Si", 0.75, 0.75, 0.2209], ["Si", 0.125, 0.375, 0.1841], ["Si", 0.375, 0.125, 0.1841], ["Si", 0.125, 0.875, 0.1841], ["Si", 0.375, 0.625, 0.1841], ["Si", 0.625, 0.375, 0.1841], ["Si", 0.875, 0.125, 0.1841], ["Si", 0.625, 0.875, 0.1841], ["Si", 0.875, 0.625, 0.1841], ["Si", 0.0, 0.25, 0.1473], ["Si", 0.25, 0.0, 0.1473], ["Si", 0.0, 0.75, 0.1473], ["Si", 0.25, 0.5, 0.1473], ["Si", 0.5, 0.25, 0.1473], ["Si", 0.75, 0.0, 0.1473], ["Si", 0.5, 0.75, 0.1473], ["Si", 0.75, 0.5, 0.1473], ["Si", 0.125, 0.125, 0.1105], ["Si", 0.375, 0.375, 0.1105], ["Si", 0.125, 0.625, 0.1105], ["Si", 0.375, 0.875, 0.1105], ["Si", 0.625, 0.125, 0.1105], ["Si", 0.875, 0.375, 0.1105], ["Si", 0.625, 0.625, 0.1105], ["Si", 0.875, 0.875, 0.1105], ["Si", 0.0035, 0.9967, 0.0742], ["Si", 0.2475, 0.2529, 0.0732], ["Si", 0.9999, 0.4982, 0.0732], ["Si", 0.2512, 0.7496, 0.0734], ["Si", 0.4998, 0.0004, 0.0723], ["Si", 0.7504, 0.2493, 0.0729], ["Si", 0.5012, 0.4972, 0.0748], ["Si", 0.7453, 0.7558, 0.0742], ["Si", 0.121, 0.3747, 0.0341], ["Si", 0.3745, 0.1286, 0.0364], ["Si", 0.1295, 0.8748, 0.0359], ["Si", 0.3753, 0.6196, 0.0385], ["Si", 0.6243, 0.3753, 0.0364], ["Si", 0.8765, 0.1194, 0.0378], ["Si", 0.621, 0.875, 0.0338], ["Si", 0.8732, 0.6293, 0.04], ["Si", 0.0169, 0.2196, 0.0002], ["Si", 0.2314, 0.0247, 0.0001], ["Si", 0.9836, 0.7628, 0.0024], ["Si", 0.2721, 0.4812, 0.0002], ["Si", 0.4775, 0.2736, 0.9998], ["Si", 0.7807, 0.9729, 0.0006], ["Si", 0.5122, 0.722, 0.0003], ["Si", 0.727, 0.531, 0.0042], ["O", 0.3749, 0.0194, 0.8954], ["Ta", 0.8759, 0.3582, 0.4396], ["O", 0.8513, 0.7769, 0.7588], ["O", 0.141, 0.3837, 0.7575], ["O", 0.5185, 0.6221, 0.4828], ["O", 0.1239, 0.1226, 0.9879], ["O", 0.6284, 0.9321, 0.864], ["P", 0.1368, 0.4862, 0.6451], ["O", 0.6759, 0.1432, 0.9005], ["O", 0.2274, 0.5458, 0.9633], ["Ta", 0.8729, 0.2917, 0.8358], ["O", 0.5326, 0.2249, 0.961], ["Ta", 0.1319, 0.6315, 0.9268], ["O", 0.8676, 0.7953, 0.46], ["O", 0.2101, 0.1804, 0.4622], ["O", 0.9995, 0.2806, 0.6987], ["O", 0.3009, 0.9762, 0.9644], ["O", 0.9432, 0.2598, 0.9632], ["Ta", 0.095, 0.4965, 0.5594], ["P", 0.8243, 0.8596, 0.4257], ["Ta", 0.5048, 0.8485, 0.8427], ["O", 0.5771, 0.2152, 0.4932], ["O", 0.9244, 0.4875, 0.4067], ["Ta", 0.3434, 0.4425, 0.8672], ["O", 0.4677, 0.5525, 0.4134], ["Ta", 0.6974, 0.9792, 0.9128], ["O", 0.1077, 0.621, 0.3782], ["O", 0.2367, 0.5501, 0.8885], ["O", 0.5079, 0.5057, 0.8515], ["O", 0.0065, 0.6777, 0.8907], ["O", 0.0931, 0.1623, 0.7943], ["O", 0.626, 0.1385, 0.3741], ["P", 0.9104, 0.3587, 0.5125], ["O", 0.7271, 0.6327, 0.5089], ["O", 0.7751, 0.2769, 0.6738], ["O", 0.8218, 0.3561, 0.5418], ["P", 0.3105, 0.408, 0.6179], ["O", 0.1853, 0.0613, 0.8545], ["Ta", 0.3542, 0.1173, 0.852], ["O", 0.453, 0.3595, 0.4637], ["O", 0.4851, 0.2254, 0.8656], ["O", 0.2076, 0.5893, 0.531], ["O", 0.4122, 0.9788, 0.8227], ["O", 0.4273, 0.7804, 0.8818], ["O", 0.7529, 0.0267, 0.9608], ["O", 0.9663, 0.9607, 0.7813], ["O", 0.5998, 0.4382, 0.5122], ["O", 0.8799, 0.8646, 0.9923], ["O", 0.0358, 0.7036, 0.9658], ["Ta", 0.6546, 0.5656, 0.8312], ["P", 0.874, 0.6464, 0.7783], ["O", 0.389, 0.3876, 0.3734], ["O", 0.2462, 0.2894, 0.8614], ["O", 0.7554, 0.9749, 0.4274], ["O", 0.0649, 0.0809, 0.4118], ["O", 0.6155, 0.6065, 0.367], ["P", 0.8548, 0.2654, 0.705], ["O", 0.2919, 0.7549, 0.4887], ["O", 0.051, 0.5148, 0.6134], ["O", 0.0666, 0.6883, 0.4866], ["O", 0.4754, 0.0157, 0.4085], ["O", 0.2283, 0.7771, 0.9221], ["O", 0.5416, 0.6187, 0.5519], ["O", 0.2658, 0.9479, 0.4263], ["O", 0.8011, 0.1929, 0.794], ["P", 0.3946, 0.9488, 0.438], ["O", 0.3412, 0.2093, 0.5284], ["O", 0.2875, 0.4575, 0.8164], ["Ta", 0.88, 0.3847, 0.9331], ["O", 0.3256, 0.2016, 0.8032], ["O", 0.5578, 0.9125, 0.9322], ["O", 0.7508, 0.6485, 0.8631], ["O", 0.9206, 0.1197, 0.8504], ["P", 0.7287, 0.1386, 0.7612], ["O", 0.8379, 0.1466, 0.729], ["O", 0.806, 0.4782, 0.971], ["O", 0.9414, 0.6623, 0.8135], ["O", 0.2417, 0.2174, 0.3988], ["O", 0.5637, 0.7156, 0.815], ["O", 0.417, 0.0244, 0.4732], ["O", 0.0484, 0.2983, 0.4278], ["O", 0.9068, 0.4694, 0.4837], ["O", 0.6226, 0.6262, 0.9889], ["O", 0.7547, 0.7514, 0.4058], ["P", 0.5858, 0.3475, 0.4797], ["O", 0.9062, 0.254, 0.4832], ["O", 0.0166, 0.3655, 0.8225], ["O", 0.7422, 0.4084, 0.8313], ["O", 0.0136, 0.4818, 0.9286], ["O", 0.8521, 0.3758, 0.7342], ["O", 0.2504, 0.5575, 0.4648], ["Ta", 0.0447, 0.039, 0.8269], ["O", 0.3728, 0.3753, 0.9901], ["Ta", 0.8917, 0.7049, 0.5068], ["Ta", 0.1956, 0.311, 0.807], ["O", 0.2548, 0.419, 0.5801], ["O", 0.083, 0.5149, 0.6819], ["O", 0.4309, 0.759, 0.9656], ["O", 0.8882, 0.8297, 0.5344], ["O", 0.0274, 0.8722, 0.8459], ["O", 0.1885, 0.3508, 0.6414], ["O", 0.7429, 0.982, 0.7648], ["O", 0.7998, 0.8605, 0.8198], ["Ta", 0.3945, 0.6608, 0.4472], ["O", 0.2927, 0.7188, 0.4076], ["O", 0.4648, 0.8257, 0.4431], ["O", 0.6921, 0.387, 0.9167], ["O", 0.4249, 0.3891, 0.911], ["O", 0.8893, 0.3161, 0.8859], ["O", 0.9571, 0.5792, 0.7506], ["Ta", 0.0215, 0.4317, 0.7269], ["O", 0.4287, 0.3569, 0.6265], ["O", 0.6921, 0.3737, 0.4533], ["O", 0.9695, 0.5955, 0.5465], ["O", 0.8102, 0.2637, 0.4016], ["O", 0.0485, 0.365, 0.529], ["O", 0.8311, 0.8719, 0.8979], ["P", 0.1989, 0.6523, 0.4927], ["Ta", 0.9027, 0.7686, 0.8621], ["Ta", 0.3866, 0.1952, 0.4846], ["O", 0.7483, 0.5876, 0.7827], ["P", 0.5946, 0.5872, 0.5172], ["O", 0.9429, 0.8773, 0.3998], ["Ta", 0.5638, 0.2806, 0.9126], ["P", 0.1399, 0.1923, 0.4268], ["O", 0.2681, 0.5437, 0.6378], ["Ta", 0.3759, 0.8736, 0.9277], ["P", 0.8419, 0.8993, 0.7827]]}, "definitions": "The barrier for holes is the channel's valence edge less the insulator's, and that for electrons is the insulator's conduction edge less the channel's. By our own rule, the glass's valence edge passes over one filled level for every 20 anions, which in oxides usually puts it 0.2 to 0.7 eV under the highest, and with nitrogen can put it further. Its conduction edge passes over up to as many empty levels that are spread over fewer than ten atoms.", "run_times": ["r²SCAN and HSE06 on the channel's crystal in our DFT code (8 atoms): 26 s on 16 vCPUs (Intel Xeon).", "melt, quench and vibrations of the glass with PET-MAD, 6 runs (105 atoms): 2,458 to 2,575 s each on 4 vCPUs (AMD EPYC).", "r²SCAN relaxation of the glass in our DFT code, 6 runs (105 atoms): 384 to 1,016 s each on 16 vCPUs (AMD EPYC, Intel Xeon).", "levels of the glass in our DFT code, once with HSE06 and twice with dielectric-dependent PBE0, 6 runs (105 atoms): 274 to 601 s each on 16 vCPUs (AMD EPYC, Intel Xeon).", "melt and quench of the insulator on the channel with PET-MAD, 10 runs (216 atoms): 609 to 1,135 s each on 16 vCPUs (AMD EPYC, Intel Xeon).", "r²SCAN relaxation of the stack in our DFT code, 10 runs (216 atoms): 138 to 379 s each on 16 vCPUs (AMD EPYC, Intel Xeon)."]}